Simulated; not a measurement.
{"formula": "Y4Rh2InGe4", "space_group": "C2/m", "property": "optical response and colour of a metal", "method": {"name": "r²SCAN", "program": "dft", "known_error": "In our tests on 21 metals, its reflectance near 633 nm missed the measured one by 4 percentage points in the median, but by 19 to 28 in copper, TiN and AuAl₂, and in an earlier test by 38 in VN."}, "notes": ["The spectrum is that of independent particles, without local fields or spin–orbit coupling. The free electrons' damping isn't calculated, but taken as 0.1 eV. The transitions between bands are smeared by 0.1 eV, and their lifetimes, which would smooth peaks and dips, are left out.", "A reflectance is a flat surface's at normal incidence, and the colour is that of its mirror reflection in daylight. They and ε are means over polarisations. The film is free-standing and has that mean ε, and the sunlight is AM1.5G. The sphere is far smaller than the wavelength, and a value for a range is a mean over photon energy.", "The lowest plasmon is taken as the first energy at which ε₁ rises through zero with an ε₂ under 2, or under 5 if that zero is sharp. The strongest peak of energy loss can lie far higher. Over 8 eV ε₁ often grazes zero, so the plasmon can be many eV wide, and another zero could have counted. Its energy hasn't been tested against measurement."], "structure": {"cell": {"a": 15.745, "b": 4.263, "c": 7.027, "beta": 106.99}, "sites": [["Y", "4i", 0.3459, 0, 0.0697], ["Y", "4i", 0.4124, 0, 0.6161], ["Rh", "4i", 0.2194, 0, 0.6259], ["In", "2a", 0, 0, 0], ["Ge", "4i", 0.0646, 0, 0.658], ["Ge", "4i", 0.2009, 0, 0.2555]], "relaxed_in": "r²SCAN", "starting_structure": "a guess, made by putting other elements into another crystal's structure, and relaxing or resizing it with learned potentials"}, "values": {"unscreened_plasma_energy_of_free_electrons_eV": 2.43, "least_unscreened_plasma_energy_over_polarisations_eV": 1.99, "polarisation_of_plasmon_and_onset": "in the direction in which the crystal conducts best", "lowest_plasmon_eV": 15.06, "interband_onset_eV": null, "reflectance_percent": {"450 nm": 49, "550 nm": 48, "633 nm": 49, "650 nm": 49}, "permittivity_at_633_nm": {"ε1": 4.9, "ε2": 19}, "interband_ε2": {"0.5 eV": 43, "0.75 eV": 23, "1 eV": 20, "1.25 eV": 26, "1.5 eV": 24, "2 eV": 19, "3 eV": 15, "5 eV": 8.5}, "colour_CIELAB": {"L*": 75, "a*": 0, "b*": 0, "C*": 0}, "sunlight_absorbed_by_an_opaque_piece_percent": 49, "daylight_through_a_10_nm_film_percent": 24, "width_of_hyperbolic_range_eV": 0.0, "absorption_of_a_small_sphere_in_water_um2_per_um3": {"400 to 700 nm": 13, "700 to 1350 nm": 4.8}, "mean_interband_ε2_from_800_to_2500_nm": 25}, "ground_state": {"method": "r²SCAN", "program": "dft", "energy_above_hull_meV_per_atom": 0, "magnetic_order": "none"}, "notes_on_the_results": {"notes": ["The free electrons' plasma energy is 2.43 eV (2.7 at 42° from c, 2.5 along b and 2.0 at 25° from a). The plasmon is given for light polarised in the direction in which the crystal conducts best. That polarisation's ε₁ first rises through zero at 0.83 eV, but with an ε₂ of 21 that is too damped to count as a plasmon. The lowest zero that is sharp, or has little loss, is the plasmon at 15.06 eV.", "Up to 8 eV, the mean ε₂ of the transitions between bands has a local peak of 26 at 1.3 eV. For light polarised in the direction in which the crystal conducts best, the ε₂ of the transitions between bands is already over 1 at 0.3 eV, the lowest energy that is looked at, so no onset is given. A clear window, in which it stays under 1 just above the plasmon, is looked for only where the plasmon lies under 5 eV.", "At 633 nm, depending on the polarisation, the reflectance runs from 45 to 54%, a contrast of 9 points.", "The absorption of a small sphere of it in water has no strong, clear peak between 0.5 and 5 eV, but rises to 60 μm² per μm³ by 5 eV. The sphere's plasmon needs ε₁ near −3.5 and a small ε₂.", "From 2.44 eV to 5.39 eV, ε₁ is negative for one polarisation and positive for another, and that is the widest of several such stretches. But to count as hyperbolic it has to be larger in size than ε₂ in both, and no such range is 0.05 eV wide. Within that stretch it comes nearest at 3.56 eV, where ε is −2.2 + 14i at 37° from a and 1.8 + 13i at 20° from c."]}, "run_times": {"this_property": ["r²SCAN single point with independent-particle optics (11 atoms, 288 k-points, 170 bands, k·p interpolation between the k-points): 61 s on 16 vCPUs (AMD EPYC)."]}}